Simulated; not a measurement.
{"material": "amorphous SiO₂/largely crystalline HfO₂ with an oxide layer of 50% Ga and 50% Tc", "family": "dipole layers between amorphous silica and largely crystalline hafnia", "design": {"dopant": "Ga", "codopant": "Tc", "share": 50}, "added_cations_1e14_per_cm2": {"Ga": 3.63, "Tc": 3.63}, "method": "Learned potentials made this structure. NEP89 quenched the two films, and PET-MAD relaxed them, and then, with every mass set to 25 u, melted the middle of the stack at 5000 K, held it at 3200 K for 4.5 ps, cooled it to 1400 K in 9 ps and then to 100 K, and relaxed it. r²SCAN at 500 eV (PAW, Γ point, dipole correction) then relaxed it for up to 12 steps, towards 0.12 eV/Å. Atoms tagged 0 stayed where the potentials put them, and those tagged 2 moved as one body. The undoped stacks' and crystalline oxides' values were calculated beforehand in the DFT code, with the same PAW files. A threshold shift is the vacuum step of a blank, which is the same stack with a layer of HfO₂, less this stack's. In trials with Tc alone, no chain of bonds joined the silica to the hafnia in 8 of 11 cells. The shift of such a cell is that of two separate faces with the oxide between them, and not of a bonded gate stack.", "check_against_measurements": "This method missed its check: for six elements, differences between mean shifts were 0.32 V off, where 0.25 was allowed and predicting no change gives 0.44. That supports a large change's direction, and not its size. The other quantities are unchecked. No measured shift was compared for Ga. No measured shift was compared for Tc.", "limits": "There is no silicon channel, gate metal or fixed charge, and the layer was put at the interface by hand. The potentials have no explicit long-range electrostatics. PET-MAD's energies favour large dipoles more than r²SCAN's do, so it probably exaggerates differences between layers. The slab's free faces can set its gap. The melt's height is fixed by an assumed volume for each oxide, which the added thickness mostly repeats.", "note": "This is one small glass. Its step scatters from glass to glass by 0.6 to 1.2 V, depending on the layer, so only the mean of many is a prediction. A state's shares are as the DFT code divides it among the atoms, and another division would give other shares.", "zero_of_the_shifts": "The blank only adds HfO₂ to HfO₂, which should shift nothing, yet its vacuum step lies 0.26 ± 0.05 V from that of the stack with no layer, for an unknown cause. So the zero of these shifts is unsure by about that much, and those from the blank were mostly more negative than the measured ones. This layer's mean shift is negative from the blank and positive from the stack with no layer, so the calculation doesn't show which way it moves a threshold.", "threshold_shift_of_all_cells_V": {"mean": -0.066, "standard_error": 0.079, "cells": 108, "mean_from_the_stack_with_no_layer": 0.228}, "r2SCAN": {"vacuum_step_hafnia_less_silica_eV": -1.48, "slab_gap_eV": 2.505, "highest_filled_state_shares": {"O": 0.96, "Si": 0.0, "Hf": 0.04, "Ga": 0.0, "Tc": 0.0}, "lowest_empty_state_shares": {"O": 0.49, "Si": 0.0, "Hf": 0.02, "Ga": 0.02, "Tc": 0.48}, "threshold_shift_V": 0.084, "largest_force_left_eV_per_angstrom": 0.11, "dopants": {"Ga": {"effective_coordination_number": 3.9, "oxygen_bond_angstrom": 1.855, "share_of_its_oxygens_on_Si": 0.08, "share_of_its_oxygens_on_Hf": 0.58}, "Tc": {"effective_coordination_number": 3.83, "oxygen_bond_angstrom": 1.713, "share_of_its_oxygens_on_Si": 0.06, "share_of_its_oxygens_on_Hf": 0.19}}, "Si_O_Si_bridges": 47, "oxygens_on_one_Si": 2, "O_O_bonds": 0}, "structure_from_the_learned_potentials": {"cell_angstrom": [10.5, 10.5, 30.0], "elements": "O O Si O Si O O O O O Si Si O O O O O O O Si O O Si O O O O O Si O O O O Si O Si O Si O O Si O O O Si O O O Si O Si Si Si Si Si O O O O O O O O O Si Si Si Si O Si O Si O O O Hf O O O O O O O Hf Hf O O O O O Hf Hf O O O O O O Hf Hf O O Hf O Hf O O Hf Hf O Hf Hf O O Hf O Hf O O Hf O O O O O O Hf O Hf O O Hf O O O Hf O Hf Hf O O Hf Hf O O O Ga O O O O O O O Tc O O Ga O O O O Tc Tc O Tc Ga O O O Ga O", "tags": "1110110010000111110001001100101010111010100110110100000000110000011111112122121211122221112122111121111112211221122212222121222211221112112221121111111111111111111111111111", "positions_angstrom": [[2.003, 3.325, 11.643], [10.218, 4.706, 9.29], [1.99, 0.662, 9.27], [2.556, 7.418, 8.48], [1.024, 2.038, 11.605], [7.571, 1.628, 13.115], [2.048, 0.667, 7.653], [3.734, 3.728, 5.72], [1.652, 9.592, 9.586], [0.396, 8.59, 7.436], [4.088, 7.032, 8.13], [5.14, 9.681, 6.601], [4.251, 5.845, 7.043], [1.978, 8.881, 14.005], [4.452, 10.009, 10.746], [8.119, 4.011, 12.216], [0.165, 7.367, 9.67], [0.788, 5.626, 11.479], [7.866, 5.01, 7.331], [4.957, 4.532, 6.404], [5.914, 10.472, 7.803], [8.192, 0.037, 9.041], [1.022, 4.642, 8.294], [4.654, 8.32, 7.34], [6.069, 1.506, 9.861], [6.55, 8.804, 10.001], [7.579, 8.41, 7.631], [7.849, 2.363, 8.07], [8.575, 2.466, 12.173], [9.134, 9.117, 5.559], [10.172, 2.337, 12.457], [1.551, 3.405, 7.382], [7.173, 4.244, 9.701], [1.189, 8.236, 8.784], [6.369, 9.891, 12.51], [10.172, 5.99, 10.345], [4.918, 7.744, 11.858], [7.139, 3.821, 8.15], [3.481, 5.527, 11.557], [9.204, 5.132, 5.188], [2.136, 4.82, 11.033], [6.347, 9.361, 5.526], [3.873, 10.435, 5.928], [2.226, 4.833, 9.388], [5.63, 9.076, 11.318], [7.524, 7.031, 5.444], [6.115, 5.541, 11.604], [0.844, 1.547, 10.05], [2.306, 0.413, 6.07], [3.349, 1.455, 9.795], [7.704, 5.474, 5.782], [7.001, 9.549, 8.626], [0.225, 5.644, 5.575], [2.143, 3.384, 5.84], [7.676, 8.526, 6.006], [5.615, 3.677, 7.621], [6.231, 4.824, 5.376], [2.024, 1.841, 5.336], [4.827, 6.572, 9.489], [8.52, 1.974, 10.652], [0.423, 7.21, 5.119], [0.58, 5.734, 7.169], [1.295, 9.807, 5.404], [1.266, 4.502, 5.011], [0.193, 8.676, 5.844], [4.807, 6.324, 11.102], [7.521, 4.991, 11.084], [7.643, 1.498, 9.424], [8.653, 6.139, 10.855], [6.108, 0.886, 13.152], [4.999, 1.626, 12.16], [4.694, 1.104, 10.631], [9.228, 6.884, 23.155], [1.542, 4.22, 16.553], [7.478, 9.636, 24.928], [5.731, 8.348, 24.548], [0.606, 2.989, 20.827], [2.232, 4.364, 22.965], [3.98, 0.275, 21.295], [3.982, 1.954, 24.987], [0.398, 5.468, 21.298], [4.176, 5.626, 14.94], [0.693, 8.252, 20.834], [9.234, 3.105, 24.553], [0.48, 0.52, 23.454], [5.736, 4.356, 22.968], [0.484, 1.954, 24.982], [3.992, 2.954, 21.115], [9.148, 0.28, 19.315], [7.431, 2.955, 21.039], [9.229, 8.348, 24.547], [9.22, 9.432, 20.845], [3.975, 9.638, 24.922], [7.479, 7.196, 24.975], [5.597, 8.221, 19.062], [6.453, 6.892, 14.683], [3.994, 5.492, 21.267], [4.001, 8.215, 21.12], [7.48, 5.765, 23.448], [7.483, 1.568, 19.522], [7.538, 0.26, 21.286], [9.165, 2.781, 19.231], [5.71, 9.415, 20.874], [4.2, 0.329, 17.441], [2.347, 9.436, 20.774], [3.977, 7.198, 24.974], [3.98, 4.393, 24.92], [2.283, 4.193, 20.814], [0.312, 1.476, 19.515], [0.476, 9.639, 24.919], [3.978, 5.767, 23.448], [7.492, 6.85, 19.582], [5.828, 5.661, 19.474], [7.484, 1.952, 24.989], [3.981, 0.52, 23.46], [0.482, 4.395, 24.916], [4.019, 6.733, 19.546], [5.734, 9.606, 22.97], [2.231, 6.886, 23.15], [5.734, 3.102, 24.555], [2.233, 1.634, 23.166], [10.369, 0.059, 14.534], [5.73, 6.88, 23.158], [0.382, 0.255, 21.261], [2.228, 9.61, 22.964], [9.232, 4.359, 22.965], [2.233, 3.106, 24.551], [5.733, 1.631, 23.173], [3.994, 1.576, 19.609], [9.135, 5.525, 19.375], [9.231, 1.634, 23.169], [7.482, 0.517, 23.461], [7.521, 5.498, 21.318], [7.391, 8.234, 21.036], [5.69, 3.014, 19.183], [2.229, 8.35, 24.544], [2.204, 0.561, 19.478], [5.755, 4.198, 20.897], [0.479, 5.769, 23.443], [7.485, 4.392, 24.923], [9.224, 9.609, 22.968], [9.202, 4.107, 20.827], [0.321, 6.709, 19.597], [0.48, 7.199, 24.97], [4.788, 7.995, 16.389], [5.741, 0.426, 19.51], [3.198, 4.175, 17.441], [9.766, 3.1, 15.349], [6.436, 5.11, 16.604], [5.559, 0.803, 14.644], [2.905, 8.441, 18.864], [1.713, 0.76, 12.382], [9.312, 7.361, 15.166], [4.462, 3.016, 16.64], [0.84, 9.909, 13.319], [2.717, 3.188, 18.953], [6.895, 1.877, 17.264], [6.084, 3.54, 17.425], [9.221, 8.055, 19.345], [10.348, 9.054, 12.27], [0.599, 1.679, 17.417], [1.783, 2.046, 14.88], [5.362, 6.383, 15.839], [9.315, 7.736, 16.793], [4.016, 5.783, 17.624], [0.754, 2.724, 16.017], [5.308, 1.275, 16.337], [0.246, 6.931, 17.481], [9.463, 9.4, 16.877], [2.151, 5.781, 19.49], [4.325, 9.072, 17.826], [7.747, 7.194, 17.433]]}, "structure_after_r2SCAN": {"cell_angstrom": [10.5, 10.5, 30.0], "elements": "O O Si O Si O O O O O Si Si O O O O O O O Si O O Si O O O O O Si O O O O Si O Si O Si O O Si O O O Si O O O Si O Si Si Si Si Si O O O O O O O O O Si Si Si Si O Si O Si O O O Hf O O O O O O O Hf Hf O O O O O Hf Hf O O O O O O Hf Hf O O Hf O Hf O O Hf Hf O Hf Hf O O Hf O Hf O O Hf O O O O O O Hf O Hf O O Hf O O O Hf O Hf Hf O O Hf Hf O O O Ga O O O O O O O Tc O O Ga O O O O Tc Tc O Tc Ga O O O Ga O", "tags": "1110110010000111110001001100101010111010100110110100000000110000011111112122121211122221112122111121111112211221122212222121222211221112112221121111111111111111111111111111", "positions_angstrom": [[2.041, 3.334, 11.624], [10.22, 4.69, 9.291], [2.011, 0.659, 9.262], [2.556, 7.418, 8.48], [1.078, 2.04, 11.567], [7.638, 1.626, 13.073], [2.048, 0.667, 7.653], [3.734, 3.728, 5.72], [1.659, 9.593, 9.586], [0.396, 8.59, 7.436], [4.088, 7.032, 8.13], [5.14, 9.681, 6.601], [4.251, 5.845, 7.043], [2.309, 8.932, 13.964], [4.462, 10.006, 10.769], [8.175, 4.012, 12.187], [0.172, 7.356, 9.661], [0.783, 5.611, 11.473], [7.866, 5.01, 7.331], [4.957, 4.532, 6.404], [5.914, 10.472, 7.803], [8.202, 0.026, 9.04], [1.022, 4.642, 8.294], [4.654, 8.32, 7.34], [6.098, 1.481, 9.866], [6.549, 8.801, 9.995], [7.579, 8.41, 7.631], [7.849, 2.363, 8.07], [8.637, 2.469, 12.135], [9.134, 9.117, 5.559], [10.228, 2.303, 12.431], [1.551, 3.405, 7.382], [7.164, 4.241, 9.701], [1.189, 8.236, 8.784], [6.405, 9.899, 12.49], [10.172, 5.985, 10.335], [4.947, 7.741, 11.869], [7.139, 3.821, 8.15], [3.484, 5.549, 11.553], [9.204, 5.132, 5.188], [2.145, 4.835, 11.024], [6.347, 9.361, 5.526], [3.873, 10.435, 5.928], [2.229, 4.846, 9.382], [5.649, 9.074, 11.321], [7.524, 7.031, 5.444], [6.126, 5.532, 11.612], [0.87, 1.571, 10.013], [2.306, 0.413, 6.07], [3.378, 1.443, 9.783], [7.704, 5.474, 5.782], [7.001, 9.549, 8.626], [0.225, 5.644, 5.575], [2.143, 3.384, 5.84], [7.676, 8.526, 6.006], [5.615, 3.677, 7.621], [6.231, 4.824, 5.376], [2.024, 1.841, 5.336], [4.833, 6.58, 9.492], [8.572, 1.988, 10.614], [0.423, 7.21, 5.119], [0.58, 5.734, 7.169], [1.295, 9.807, 5.404], [1.266, 4.502, 5.011], [0.193, 8.676, 5.844], [4.823, 6.327, 11.104], [7.533, 4.992, 11.075], [7.666, 1.49, 9.417], [8.652, 6.146, 10.832], [6.172, 0.902, 13.115], [5.04, 1.637, 12.149], [4.716, 1.097, 10.63], [9.482, 7.135, 23.007], [1.808, 4.386, 16.34], [7.732, 9.888, 24.781], [5.984, 8.599, 24.401], [0.861, 3.252, 20.694], [2.486, 4.615, 22.817], [4.235, 0.529, 21.145], [4.236, 2.205, 24.84], [0.648, 5.732, 21.152], [4.4, 5.877, 14.779], [0.949, 8.516, 20.698], [9.488, 3.356, 24.405], [0.733, 0.771, 23.306], [5.99, 4.607, 22.82], [0.738, 2.205, 24.834], [4.24, 3.215, 20.969], [9.406, 0.544, 19.174], [7.672, 3.216, 20.87], [9.482, 8.6, 24.399], [9.465, 9.699, 20.701], [4.229, 9.889, 24.775], [7.733, 7.447, 24.828], [5.825, 8.502, 18.909], [6.682, 7.17, 14.536], [4.242, 5.753, 21.114], [4.252, 8.467, 20.983], [7.734, 6.016, 23.301], [7.745, 1.829, 19.355], [7.796, 0.518, 21.142], [9.431, 3.046, 19.088], [5.962, 9.674, 20.728], [4.418, 0.601, 17.386], [2.6, 9.689, 20.635], [4.231, 7.449, 24.827], [4.234, 4.644, 24.773], [2.536, 4.449, 20.671], [0.569, 1.738, 19.391], [0.729, 9.89, 24.772], [4.232, 6.018, 23.301], [7.755, 7.103, 19.441], [6.081, 5.938, 19.339], [7.738, 2.203, 24.842], [4.234, 0.771, 23.313], [0.735, 4.646, 24.768], [4.266, 6.984, 19.396], [5.988, 9.858, 22.822], [2.484, 7.138, 23.003], [5.988, 3.353, 24.408], [2.486, 1.885, 23.019], [10.589, 0.007, 14.417], [5.983, 7.132, 23.011], [0.626, 0.52, 21.123], [2.481, 9.861, 22.817], [9.486, 4.61, 22.818], [2.487, 3.357, 24.403], [5.987, 1.882, 23.026], [4.242, 1.826, 19.46], [9.4, 5.786, 19.227], [9.484, 1.886, 23.021], [7.735, 0.768, 23.314], [7.781, 5.756, 21.168], [7.633, 8.492, 20.887], [5.912, 3.298, 19.022], [2.483, 8.601, 24.396], [2.449, 0.822, 19.353], [6.001, 4.458, 20.746], [0.733, 6.02, 23.295], [7.738, 4.644, 24.776], [9.478, 9.861, 22.82], [9.457, 4.368, 20.679], [0.581, 6.979, 19.462], [0.734, 7.45, 24.823], [4.988, 8.236, 16.254], [6.005, 0.704, 19.387], [3.433, 4.412, 17.282], [9.982, 3.311, 15.21], [6.666, 5.373, 16.452], [5.655, 0.842, 14.619], [3.134, 8.695, 18.737], [1.832, 0.756, 12.28], [9.593, 7.631, 15.029], [4.697, 3.25, 16.483], [1.097, 9.849, 13.244], [2.947, 3.441, 18.803], [7.126, 2.127, 17.134], [6.309, 3.803, 17.265], [9.474, 8.313, 19.216], [10.67, 8.887, 12.227], [0.827, 1.883, 17.267], [1.916, 2.141, 14.703], [5.583, 6.638, 15.675], [9.569, 8.01, 16.657], [4.254, 6.012, 17.48], [0.969, 2.903, 15.853], [5.527, 1.51, 16.249], [0.504, 7.214, 17.35], [9.679, 9.675, 16.753], [2.402, 6.037, 19.347], [4.545, 9.325, 17.685], [8.007, 7.445, 17.289]]}, "run_times": ["melt and quench of 2 cells with the learned potential PET-MAD, 64 runs (172 atoms): 3,094 to 6,171 s each on 4 vCPUs (AMD EPYC, Intel Xeon).", "r²SCAN relaxation, 128 runs (172 atoms): 133 to 1,219 s each on 16 vCPUs (AMD EPYC, Intel Xeon).", "HSE06 single point, 4 runs (172 atoms): 680 to 1,584 s each on 16 vCPUs (AMD EPYC, Intel Xeon)."]}